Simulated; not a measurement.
{"formula": "Mg2SeS", "space_group": "R-3m", "property": "point defect", "of": {"defect": "interstitial H"}, "method": {"name": "HSE06 supercell at one k-point, with the atoms held where r²SCAN left them after a search in PBEsol, and corrected for its size", "program": "VASP 6.6.1, with our DFT code for the band gap and the permittivities, and pydefect 0.10.1 for the correction", "known_error": "Hydrogen's levels were 0.09 eV from measured ones on average in eight semiconductors."}, "notes": ["Charges from +1 to −1 were calculated, in a supercell of 48 atoms whose images lie 10.0 Å apart. There, at one mean-value k-point, away from Γ, VASP relaxed eleven defect structures with PBEsol, and then, with r²SCAN, the best at each charge that the defect held. A relaxation stops, often at its first step in the second functional, once it is predicted to gain under 4 meV more in the first or 8 meV in the second, and that gain is counted. One that runs out of steps may have up to 50 meV left. The size correction (after Kumagai and Oba) uses a static permittivity of 15.9 to 16.1 by axis.", "Only its likeliest places were calculated, so a lower one may have been missed. Only the nearest neighbours are listed, so longer bonds may be left out.", "The remaining notes are on the crystal's structure and ground state.", "The gap in r²SCAN is typically 20 to 30% too narrow, by our tests."], "caution": "Some of these results are doubtful; see the notes after them.", "values": {"host_band_gap_eV": 2.89, "stable_charges": [1, -1], "transition_levels": [{"charges": "+1/-1", "above_valence_band_eV": 2.11, "below_conduction_band_eV": 0.79}]}, "structure": {"cell": {"a": 3.775, "c": 18.497}, "sites": [["Mg", "6c", 0, 0, 0.2469], ["Se", "3a", 0, 0, 0], ["S", "3b", 0, 0, 0.5]], "relaxed_in": "r²SCAN", "starting_structure": "a calculated one from the Alexandria database"}, "ground_state": {"method": "r²SCAN", "program": "our DFT code", "energy_above_hull_meV_per_atom": 19, "magnetic_order": "none"}, "notes_on_the_results": {"notes": ["VASP then ran HSE06 on four of the defect's structures and on the perfect cell, with the atoms held. Those are the states that were stable in r²SCAN or might become so, and the hybrid hasn't tested any other charge. The valence-band top is the perfect cell's highest level, moved by r²SCAN's step from its k-point to the true top, and the gap of 2.9 eV is HSE06's by our DFT code.", "As the Fermi level rises through the gap, the defect's charge goes from +1 to −1. (+1/−1) lies 2.11 eV above the valence-band top and 0.79 eV below the conduction-band bottom. It takes more than one electron at once (negative U), and there the charge 0 lies 0.65 eV higher.", "Counting from the valence-band top, the study from r²SCAN's energies, in the same gap, has (+1/−1) at 2.15 eV.", "At a charge of +1, it has 1 Se at 1.60 Å. At a charge of −1, it has 3 Mg at 1.83 to 2.06 Å.", "HSE06 often makes so wide a gap too narrow, by a few tenths of an eV or, in the widest, by over 2 eV, so levels may lie further from one edge or both than is given, and one just inside the true gap may be missed."]}, "run_times": {"this_property": ["Our DFT code, r²SCAN single point (4 atoms, 108 k-points): 4 s on 4 vCPUs (Intel Xeon).", "Our DFT code, HSE06 single point (4 atoms, 108 k-points): 10 s on 16 vCPUs (Intel Xeon).", "Our DFT code, r²SCAN single point with band energies (4 atoms, 256 k-points, bands at 4 k-points): 6 s on 4 vCPUs (Intel Xeon).", "Our DFT code, r²SCAN DFPT Γ-point phonons, permittivity and Born charges with their ground state (4 atoms, 108 k-points, further k-points of its own for the field's response): 18 s on 4 vCPUs (AMD EPYC).", "pydefect, finite-size charge corrections, 16 runs: 2 to 4 s each on 4 vCPUs (AMD EPYC), summing to 43 s.", "Its runs, timed or not, include those on the perfect crystal, and the semilocal search for the defect's structures."]}}